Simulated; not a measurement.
{"material": "amorphous Sc₀.₇Zr₀.₃O₁.₆₅ on GaN", "family": "amorphous insulators on GaN and silicon carbide", "design": {"channel": "GaN", "host": "Sc", "guest": "Zr", "share": 0.3, "nitrogen": 0}, "what": "one periodic stack of amorphous Sc₀.₇Zr₀.₃O₁.₆₅ and GaN(0001), with two interfaces", "formula": "Ga120Sc28Zr12H18N120O75", "method": "Quenched from the melt with the learned potential PET-MAD, and partly relaxed in r²SCAN with the channel's inner planes held. The barriers use this stack's line-up, HSE06 edges for the channel, and dielectric-dependent PBE0 edges for the vibrating glass. The channel is two mirrored halves, whose backs are capped with hydrogen and face each other across a gap.", "check_against_measurements": {"summary": "Barriers for holes were compared with 18 photoemission values from three groups, mostly of simple oxides on GaN. A change of insulator within one group's values was 0.63 eV off, against 1.03 eV for predicting no change, but among the metal oxides alone it was hardly better than predicting no change. Barriers for electrons failed the same check (1.6 eV off, no better than no change), and oxynitrides, the interface's own dipole and the other properties are unchecked.", "properties": {"barrier for holes": {"bar": "missed, with an error in a change of 0.63 eV, where 0.5 was allowed and predicting no change gives 1.03", "least_change_taken_as_resolved": "0.65 eV"}}, "failed": {"barrier for electrons": "an error in a change of 1.63 eV, against a bar of 0.50 and 1.60 for predicting no change"}}, "known_limit": "Against 12 measured cases on GaN and SiC, ten of this method's conduction edges were within about 0.8 eV, as often high as low. MgO's was about 3 eV too low, and that of an oxide of Al and Ti 1.5 eV too high. So a change in the barrier for electrons between insulators was no better than predicting none.", "caveats": ["By our own rule, a cell is partly crystallised if its cations' strongest Bragg peak is over half a perfect crystal's. Glassy ones have 0.15 to 0.4 of it, and some lie between.", "The hybrid's gaps of these glasses can miss those of real films by about 2 eV either way. Silica's is 9.9 eV against a measured 8.9 (Afanas'ev and Stesmans, 2000), and MgO's barriers on GaN are 2.3 eV for holes and 0.1 for electrons, against a measured 1.2 and 2.8 (Supardan and colleagues, 2019)."], "quench_ps": 13.8, "partly_crystallised": false, "strongest_bragg_peak_of_the_cations": 0.224, "barriers_ev": {"electrons": 1.443, "holes": 1.222}, "r2scan_gap_at_one_k_point_ev": 2.405, "largest_force_left_ev_angstrom": 0.087, "structure_from_learned_potential": {"lattice_angstrom": [[9.567, 5.524, 0.0], [-9.567, 5.524, 0.0], [0.0, 0.0, 44.305]], "sites_fractional": [["Ga", 0.0027, 0.502, 0.6351], ["Ga", 0.1704, 0.8358, 0.6356], ["Ga", 0.0046, 0.0037, 0.6329], ["Ga", 0.1706, 0.3352, 0.6337], ["Ga", 0.3353, 0.6664, 0.632], ["Ga", 0.3376, 0.1673, 0.6331], ["Ga", 0.5033, 0.5037, 0.632], ["Ga", 0.6702, 0.8353, 0.6322], ["Ga", 0.503, 0.0005, 0.6331], ["Ga", 0.6673, 0.3341, 0.6334], ["Ga", 0.8358, 0.669, 0.6322], ["Ga", 0.838, 0.1717, 0.6348], ["N", 0.1683, 0.6686, 0.6197], ["N", 0.3359, 0.9987, 0.6187], ["N", 0.1708, 0.1685, 0.6189], ["N", 0.3349, 0.5007, 0.6182], ["N", 0.5026, 0.8339, 0.6186], ["N", 0.5026, 0.3351, 0.6187], ["N", 0.6698, 0.6699, 0.6177], ["N", 0.8372, 0.0045, 0.6194], ["N", 0.6702, 0.1688, 0.6195], ["N", 0.835, 0.5004, 0.6195], ["N", 0.0042, 0.836, 0.6193], ["N", 0.0044, 0.3371, 0.6192], ["Ga", 0.1663, 0.667, 0.5753], ["Ga", 0.3332, 0.9992, 0.5749], ["Ga", 0.1674, 0.1671, 0.5748], ["Ga", 0.3332, 0.4997, 0.5744], ["Ga", 0.5003, 0.8335, 0.5745], ["Ga", 0.5004, 0.3333, 0.5747], ["Ga", 0.667, 0.6671, 0.5741], ["Ga", 0.8341, 0.0011, 0.5749], ["Ga", 0.6674, 0.167, 0.5751], ["Ga", 0.8337, 0.4997, 0.575], ["Ga", 0.0012, 0.8339, 0.575], ["Ga", 0.0007, 0.3341, 0.5752], ["N", 0.0, 0.5, 0.5602], ["N", 0.1667, 0.8333, 0.5602], ["N", 0.0, 0.0, 0.5602], ["N", 0.1667, 0.3333, 0.5602], ["N", 0.3333, 0.6667, 0.5602], ["N", 0.3333, 0.1667, 0.5602], ["N", 0.5, 0.5, 0.5602], ["N", 0.6667, 0.8333, 0.5602], ["N", 0.5, 0.0, 0.5602], ["N", 0.6667, 0.3333, 0.5602], ["N", 0.8333, 0.6667, 0.5602], ["N", 0.8333, 0.1667, 0.5602], ["Ga", 0.0, 0.5, 0.516], ["Ga", 0.1667, 0.8333, 0.516], ["Ga", 0.0, 0.0, 0.516], ["Ga", 0.1667, 0.3333, 0.516], ["Ga", 0.3333, 0.6667, 0.516], ["Ga", 0.3333, 0.1667, 0.516], ["Ga", 0.5, 0.5, 0.516], ["Ga", 0.6667, 0.8333, 0.516], ["Ga", 0.5, 0.0, 0.516], ["Ga", 0.6667, 0.3333, 0.516], ["Ga", 0.8333, 0.6667, 0.516], ["Ga", 0.8333, 0.1667, 0.516], ["N", 0.1667, 0.6667, 0.5016], ["N", 0.3333, 1.0, 0.5016], ["N", 0.1667, 0.1667, 0.5016], ["N", 0.3333, 0.5, 0.5016], ["N", 0.5, 0.8333, 0.5016], ["N", 0.5, 0.3333, 0.5016], ["N", 0.6667, 0.6667, 0.5016], ["N", 0.8333, 1.0, 0.5016], ["N", 0.6667, 0.1667, 0.5016], ["N", 0.8333, 0.5, 0.5016], ["N", 0.0, 0.8333, 0.5016], ["N", 1.0, 0.3333, 0.5016], ["Ga", 0.1667, 0.6667, 0.4574], ["Ga", 0.3333, 1.0, 0.4574], ["Ga", 0.1667, 0.1667, 0.4574], ["Ga", 0.3333, 0.5, 0.4574], ["Ga", 0.5, 0.8333, 0.4574], ["Ga", 0.5, 0.3333, 0.4574], ["Ga", 0.6667, 0.6667, 0.4574], ["Ga", 0.8333, 1.0, 0.4574], ["Ga", 0.6667, 0.1667, 0.4574], ["Ga", 0.8333, 0.5, 0.4574], ["Ga", 0.0, 0.8333, 0.4574], ["Ga", 1.0, 0.3333, 0.4574], ["N", 0.0, 0.5, 0.443], ["N", 0.1667, 0.8333, 0.443], ["N", 0.0, 0.0, 0.443], ["N", 0.1667, 0.3333, 0.443], ["N", 0.3333, 0.6667, 0.443], ["N", 0.3333, 0.1667, 0.443], ["N", 0.5, 0.5, 0.443], ["N", 0.6667, 0.8333, 0.443], ["N", 0.5, 0.0, 0.443], ["N", 0.6667, 0.3333, 0.443], ["N", 0.8333, 0.6667, 0.443], ["N", 0.8333, 0.1667, 0.443], ["Ga", 0.0, 0.5, 0.3988], ["Ga", 0.1667, 0.8333, 0.3988], ["Ga", 0.0, 0.0, 0.3988], ["Ga", 0.1667, 0.3333, 0.3988], ["Ga", 0.3333, 0.6667, 0.3988], ["Ga", 0.3333, 0.1667, 0.3988], ["Ga", 0.5, 0.5, 0.3988], ["Ga", 0.6667, 0.8333, 0.3988], ["Ga", 0.5, 0.0, 0.3988], ["Ga", 0.6667, 0.3333, 0.3988], ["Ga", 0.8333, 0.6667, 0.3988], ["Ga", 0.8333, 0.1667, 0.3988], ["N", 0.1667, 0.6667, 0.3844], ["N", 0.3333, 1.0, 0.3844], ["N", 0.1667, 0.1667, 0.3844], ["N", 0.3333, 0.5, 0.3844], ["N", 0.5, 0.8333, 0.3844], ["N", 0.5, 0.3333, 0.3844], ["N", 0.6667, 0.6667, 0.3844], ["N", 0.8333, 1.0, 0.3844], ["N", 0.6667, 0.1667, 0.3844], ["N", 0.8333, 0.5, 0.3844], ["N", 0.0, 0.8333, 0.3844], ["N", 1.0, 0.3333, 0.3844], ["H", 0.3333, 1.0, 0.3613], ["H", 0.1667, 0.1667, 0.3613], ["H", 0.3333, 0.5, 0.3613], ["H", 0.5, 0.8333, 0.3613], ["H", 0.6667, 0.6667, 0.3613], ["H", 0.6667, 0.1667, 0.3613], ["H", 0.8333, 0.5, 0.3613], ["H", 0.0, 0.8333, 0.3613], ["H", 1.0, 0.3333, 0.3613], ["Ga", 0.9959, 0.4956, 0.0029], ["Ga", 0.1659, 0.8342, 0.0004], ["Ga", 0.9971, 0.001, 0.999], ["Ga", 0.1631, 0.3302, 0.0008], ["Ga", 0.3322, 0.6651, 0.9998], ["Ga", 0.3311, 0.1672, 0.0005], ["Ga", 0.4941, 0.4978, 0.0003], ["Ga", 0.6621, 0.8327, 0.9987], ["Ga", 0.5001, 0.0005, 0.0003], ["Ga", 0.6682, 0.3344, 0.9996], ["Ga", 0.8309, 0.6657, 0.9998], ["Ga", 0.8301, 0.1668, 0.9989], ["N", 0.1658, 0.6669, 0.0143], ["N", 0.3323, 0.0001, 0.0143], ["N", 0.1639, 0.1635, 0.015], ["N", 0.3293, 0.4983, 0.0147], ["N", 0.4972, 0.8323, 0.0142], ["N", 0.4997, 0.3335, 0.0141], ["N", 0.662, 0.6659, 0.0139], ["N", 0.8282, 0.9988, 0.0139], ["N", 0.6654, 0.1675, 0.0144], ["N", 0.8319, 0.5016, 0.0154], ["N", 0.9986, 0.8335, 0.0135], ["N", 0.9968, 0.3288, 0.0153], ["Ga", 0.1672, 0.6671, 0.0586], ["Ga", 0.3335, 0.0002, 0.0585], ["Ga", 0.1661, 0.1658, 0.0587], ["Ga", 0.3329, 0.4998, 0.0587], ["Ga", 0.5001, 0.8332, 0.0583], ["Ga", 0.5003, 0.3335, 0.0583], ["Ga", 0.6661, 0.6669, 0.0582], ["Ga", 0.8326, 0.9999, 0.058], ["Ga", 0.6671, 0.1671, 0.0584], ["Ga", 0.8327, 0.5004, 0.059], ["Ga", 0.9998, 0.8336, 0.0581], ["Ga", 0.9994, 0.3318, 0.059], ["N", 0.0, 0.5, 0.0731], ["N", 0.1667, 0.8333, 0.0731], ["N", 0.0, 0.0, 0.0731], ["N", 0.1667, 0.3333, 0.0731], ["N", 0.3333, 0.6667, 0.0731], ["N", 0.3333, 0.1667, 0.0731], ["N", 0.5, 0.5, 0.0731], ["N", 0.6667, 0.8333, 0.0731], ["N", 0.5, 0.0, 0.0731], ["N", 0.6667, 0.3333, 0.0731], ["N", 0.8333, 0.6667, 0.0731], ["N", 0.8333, 0.1667, 0.0731], ["Ga", 0.0, 0.5, 0.1172], ["Ga", 0.1667, 0.8333, 0.1172], ["Ga", 0.0, 0.0, 0.1172], ["Ga", 0.1667, 0.3333, 0.1172], ["Ga", 0.3333, 0.6667, 0.1172], ["Ga", 0.3333, 0.1667, 0.1172], ["Ga", 0.5, 0.5, 0.1172], ["Ga", 0.6667, 0.8333, 0.1172], ["Ga", 0.5, 0.0, 0.1172], ["Ga", 0.6667, 0.3333, 0.1172], ["Ga", 0.8333, 0.6667, 0.1172], ["Ga", 0.8333, 0.1667, 0.1172], ["N", 0.1667, 0.6667, 0.1317], ["N", 0.3333, 1.0, 0.1317], ["N", 0.1667, 0.1667, 0.1317], ["N", 0.3333, 0.5, 0.1317], ["N", 0.5, 0.8333, 0.1317], ["N", 0.5, 0.3333, 0.1317], ["N", 0.6667, 0.6667, 0.1317], ["N", 0.8333, 1.0, 0.1317], ["N", 0.6667, 0.1667, 0.1317], ["N", 0.8333, 0.5, 0.1317], ["N", 0.0, 0.8333, 0.1317], ["N", 1.0, 0.3333, 0.1317], ["Ga", 0.1667, 0.6667, 0.1759], ["Ga", 0.3333, 1.0, 0.1759], ["Ga", 0.1667, 0.1667, 0.1759], ["Ga", 0.3333, 0.5, 0.1759], ["Ga", 0.5, 0.8333, 0.1759], ["Ga", 0.5, 0.3333, 0.1759], ["Ga", 0.6667, 0.6667, 0.1759], ["Ga", 0.8333, 1.0, 0.1759], ["Ga", 0.6667, 0.1667, 0.1759], ["Ga", 0.8333, 0.5, 0.1759], ["Ga", 0.0, 0.8333, 0.1759], ["Ga", 1.0, 0.3333, 0.1759], ["N", 0.0, 0.5, 0.1903], ["N", 0.1667, 0.8333, 0.1903], ["N", 0.0, 0.0, 0.1903], ["N", 0.1667, 0.3333, 0.1903], ["N", 0.3333, 0.6667, 0.1903], ["N", 0.3333, 0.1667, 0.1903], ["N", 0.5, 0.5, 0.1903], ["N", 0.6667, 0.8333, 0.1903], ["N", 0.5, 0.0, 0.1903], ["N", 0.6667, 0.3333, 0.1903], ["N", 0.8333, 0.6667, 0.1903], ["N", 0.8333, 0.1667, 0.1903], ["Ga", 0.0, 0.5, 0.2345], ["Ga", 0.1667, 0.8333, 0.2345], ["Ga", 0.0, 0.0, 0.2345], ["Ga", 0.1667, 0.3333, 0.2345], ["Ga", 0.3333, 0.6667, 0.2345], ["Ga", 0.3333, 0.1667, 0.2345], ["Ga", 0.5, 0.5, 0.2345], ["Ga", 0.6667, 0.8333, 0.2345], ["Ga", 0.5, 0.0, 0.2345], ["Ga", 0.6667, 0.3333, 0.2345], ["Ga", 0.8333, 0.6667, 0.2345], ["Ga", 0.8333, 0.1667, 0.2345], ["N", 0.1667, 0.6667, 0.2489], ["N", 0.3333, 1.0, 0.2489], ["N", 0.1667, 0.1667, 0.2489], ["N", 0.3333, 0.5, 0.2489], ["N", 0.5, 0.8333, 0.2489], ["N", 0.5, 0.3333, 0.2489], ["N", 0.6667, 0.6667, 0.2489], ["N", 0.8333, 1.0, 0.2489], ["N", 0.6667, 0.1667, 0.2489], ["N", 0.8333, 0.5, 0.2489], ["N", 0.0, 0.8333, 0.2489], ["N", 1.0, 0.3333, 0.2489], ["H", 0.3333, 1.0, 0.2719], ["H", 0.1667, 0.1667, 0.2719], ["H", 0.3333, 0.5, 0.2719], ["H", 0.5, 0.8333, 0.2719], ["H", 0.6667, 0.6667, 0.2719], ["H", 0.6667, 0.1667, 0.2719], ["H", 0.8333, 0.5, 0.2719], ["H", 0.0, 0.8333, 0.2719], ["H", 1.0, 0.3333, 0.2719], ["O", 0.7807, 0.8741, 0.8405], ["Zr", 0.7548, 0.7056, 0.8144], ["Sc", 0.3432, 0.4914, 0.7], ["O", 0.3353, 0.4782, 0.9057], ["Sc", 0.1843, 0.0098, 0.7002], ["O", 0.0208, 0.3621, 0.9087], ["O", 0.6946, 0.3626, 0.9587], ["O", 0.2025, 0.5131, 0.7236], ["O", 0.943, 0.295, 0.7346], ["O", 0.0036, 0.864, 0.7284], ["O", 0.4238, 0.2759, 0.9], ["O", 0.0572, 0.7887, 0.793], ["O", 0.6659, 0.1956, 0.7306], ["O", 0.6547, 0.6549, 0.9111], ["O", 0.1702, 0.8361, 0.6776], ["Zr", 0.175, 0.473, 0.8778], ["O", 0.508, 0.5124, 0.6732], ["O", 0.8537, 0.0085, 0.726], ["Sc", 0.6478, 0.4968, 0.9377], ["O", 0.362, 0.4214, 0.7767], ["O", 0.3505, 0.0922, 0.73], ["O", 0.9726, 0.594, 0.9113], ["O", 0.2328, 0.3556, 0.8456], ["Sc", 0.3091, 0.3116, 0.9329], ["Sc", 0.5047, 0.1407, 0.6995], ["O", 0.4902, 0.6784, 0.7299], ["O", 0.7315, 0.1966, 0.7925], ["Zr", 0.3417, 0.2357, 0.7574], ["Sc", 0.2034, 0.9651, 0.8165], ["Sc", 0.0471, 0.6485, 0.8233], ["O", 0.7186, 0.5514, 0.7804], ["O", 0.3934, 0.1467, 0.8436], ["Sc", 0.7161, 0.3594, 0.7674], ["O", 0.6767, 0.8432, 0.6748], ["O", 0.3364, 0.6413, 0.8488], ["Zr", 0.9323, 0.0009, 0.8722], ["O", 0.8308, 0.014, 0.9091], ["Sc", 0.7725, 0.1104, 0.7525], ["O", 0.4754, 0.485, 0.9575], ["Sc", 0.8774, 0.3288, 0.8257], ["O", 0.1861, 0.8349, 0.957], ["Sc", 0.2738, 0.2157, 0.8666], ["O", 0.9709, 0.9997, 0.9581], ["O", 0.6461, 0.8303, 0.956], ["Zr", 0.3868, 0.8344, 0.8661], ["Sc", 0.1692, 0.6661, 0.7014], ["O", 0.6848, 0.2813, 0.8437], ["Sc", 0.3186, 0.5236, 0.8114], ["O", 0.1601, 0.3041, 0.9599], ["Sc", 0.0882, 0.4817, 0.7604], ["O", 0.8091, 0.6679, 0.9585], ["O", 0.6621, 0.3317, 0.6768], ["Sc", 0.0721, 0.2006, 0.8135], ["O", 0.849, 0.8202, 0.7796], ["O", 0.1837, 0.3341, 0.6754], ["O", 0.9202, 0.4834, 0.7905], ["O", 0.25, 0.6673, 0.9001], ["Sc", 0.8442, 0.3698, 0.9274], ["O", 0.4811, 0.4111, 0.7282], ["O", 0.5528, 0.6462, 0.8041], ["O", 0.8163, 0.6741, 0.6736], ["Zr", 0.8326, 0.8404, 0.6988], ["Sc", 0.5303, 0.1376, 0.8133], ["O", 0.1021, 0.0555, 0.8442], ["Sc", 0.995, 0.0063, 0.7588], ["O", 0.0005, 0.4866, 0.9617], ["O", 0.9002, 0.1564, 0.842], ["O", 0.5183, 0.9963, 0.675], ["O", 0.3642, 0.839, 0.7248], ["Sc", 0.9937, 0.1819, 0.9337], ["O", 0.7324, 0.6741, 0.7284], ["Zr", 0.5665, 0.2255, 0.8814], ["O", 0.9019, 0.0864, 0.7853], ["Sc", 0.6538, 0.0129, 0.9291], ["O", 0.6935, 0.1857, 0.9063], ["O", 0.1501, 0.1613, 0.7292], ["O", 0.0081, 0.0075, 0.6759], ["O", 0.515, 0.2627, 0.7809], ["Zr", 0.4732, 0.6636, 0.9249], ["Sc", 0.8219, 0.8356, 0.9344], ["Zr", 0.14, 0.649, 0.9377], ["O", 0.9274, 0.8406, 0.8945], ["O", 0.0009, 0.5112, 0.677], ["Sc", 0.0186, 0.1995, 0.7018], ["O", 0.409, 0.008, 0.8958], ["Sc", 0.3485, 0.0139, 0.9379], ["O", 0.5026, 0.0063, 0.9584], ["Zr", 0.3967, 0.8377, 0.7683], ["O", 0.3273, 0.6577, 0.9577], ["O", 0.0996, 0.3779, 0.798], ["Zr", 0.5508, 0.5806, 0.759], ["Zr", 0.9153, 0.6796, 0.7548], ["O", 0.2687, 0.6493, 0.7861], ["O", 0.5453, 0.9705, 0.8379], ["O", 0.6047, 0.9297, 0.7744], ["Sc", 0.8501, 0.6326, 0.8864], ["O", 0.1753, 0.1114, 0.7872], ["O", 0.7971, 0.4782, 0.7296], ["Sc", 0.5008, 0.8219, 0.6968], ["O", 0.8256, 0.1746, 0.9568], ["O", 0.3424, 0.6639, 0.6747], ["Sc", 0.8422, 0.349, 0.7013], ["O", 0.5262, 0.8379, 0.9014], ["O", 0.0291, 0.4861, 0.85], ["Sc", 0.7241, 0.9984, 0.816], ["O", 0.3332, 0.166, 0.9585], ["O", 0.0699, 0.6464, 0.7404], ["O", 0.7091, 0.4301, 0.8998], ["O", 0.3618, 0.9731, 0.7914], ["O", 0.1279, 0.1702, 0.9005], ["O", 0.8646, 0.2027, 0.676], ["Sc", 0.6591, 0.5043, 0.6977], ["O", 0.3463, 0.1453, 0.6739], ["O", 0.2093, 0.8188, 0.845], ["O", 0.8661, 0.6429, 0.8417]]}, "structure_after_r2scan": {"lattice_angstrom": [[9.567, 5.524, 0.0], [-9.567, 5.524, 0.0], [0.0, 0.0, 44.305]], "sites_fractional": [["Ga", 0.0028, 0.5014, 0.635], ["Ga", 0.1705, 0.8352, 0.6355], ["Ga", 0.0047, 0.0029, 0.6329], ["Ga", 0.1706, 0.3342, 0.6337], ["Ga", 0.3353, 0.6656, 0.6321], ["Ga", 0.3376, 0.1663, 0.6331], ["Ga", 0.5033, 0.5027, 0.632], ["Ga", 0.6705, 0.8345, 0.6323], ["Ga", 0.5032, 1.0, 0.6331], ["Ga", 0.6675, 0.3333, 0.6334], ["Ga", 0.8356, 0.6683, 0.6321], ["Ga", 0.8385, 0.1711, 0.6347], ["N", 0.1686, 0.6681, 0.6197], ["N", 0.3361, 0.9981, 0.6187], ["N", 0.1709, 0.1678, 0.619], ["N", 0.3351, 0.5001, 0.6183], ["N", 0.5029, 0.8332, 0.6188], ["N", 0.5027, 0.3343, 0.6187], ["N", 0.6697, 0.6693, 0.6176], ["N", 0.8375, 0.0038, 0.6194], ["N", 0.6705, 0.1683, 0.6194], ["N", 0.8353, 0.5, 0.6195], ["N", 0.0044, 0.8354, 0.6193], ["N", 0.0049, 0.3368, 0.6192], ["Ga", 0.1663, 0.667, 0.5753], ["Ga", 0.3333, 0.9992, 0.575], ["Ga", 0.1674, 0.1671, 0.5749], ["Ga", 0.3331, 0.4996, 0.5745], ["Ga", 0.5003, 0.8335, 0.5746], ["Ga", 0.5004, 0.3332, 0.5747], ["Ga", 0.667, 0.6671, 0.5742], ["Ga", 0.8341, 0.0011, 0.575], ["Ga", 0.6674, 0.167, 0.5751], ["Ga", 0.8337, 0.4997, 0.5751], ["Ga", 0.0012, 0.8339, 0.5751], ["Ga", 0.0008, 0.3341, 0.5753], ["N", 0.0, 0.5, 0.5602], ["N", 0.1667, 0.8333, 0.5602], ["N", 0.0, 0.0, 0.5602], ["N", 0.1667, 0.3333, 0.5602], ["N", 0.3333, 0.6667, 0.5602], ["N", 0.3333, 0.1667, 0.5602], ["N", 0.5, 0.5, 0.5602], ["N", 0.6667, 0.8333, 0.5602], ["N", 0.5, 0.0, 0.5602], ["N", 0.6667, 0.3333, 0.5602], ["N", 0.8333, 0.6667, 0.5602], ["N", 0.8333, 0.1667, 0.5602], ["Ga", 0.0, 0.5, 0.516], ["Ga", 0.1667, 0.8333, 0.516], ["Ga", 0.0, 0.0, 0.516], ["Ga", 0.1667, 0.3333, 0.516], ["Ga", 0.3333, 0.6667, 0.516], ["Ga", 0.3333, 0.1667, 0.516], ["Ga", 0.5, 0.5, 0.516], ["Ga", 0.6667, 0.8333, 0.516], ["Ga", 0.5, 0.0, 0.516], ["Ga", 0.6667, 0.3333, 0.516], ["Ga", 0.8333, 0.6667, 0.516], ["Ga", 0.8333, 0.1667, 0.516], ["N", 0.1667, 0.6667, 0.5016], ["N", 0.3333, 1.0, 0.5016], ["N", 0.1667, 0.1667, 0.5016], ["N", 0.3333, 0.5, 0.5016], ["N", 0.5, 0.8333, 0.5016], ["N", 0.5, 0.3333, 0.5016], ["N", 0.6667, 0.6667, 0.5016], ["N", 0.8333, 1.0, 0.5016], ["N", 0.6667, 0.1667, 0.5016], ["N", 0.8333, 0.5, 0.5016], ["N", 0.0, 0.8333, 0.5016], ["N", 1.0, 0.3333, 0.5016], ["Ga", 0.1667, 0.6667, 0.4574], ["Ga", 0.3333, 1.0, 0.4574], ["Ga", 0.1667, 0.1667, 0.4574], ["Ga", 0.3333, 0.5, 0.4574], ["Ga", 0.5, 0.8333, 0.4574], ["Ga", 0.5, 0.3333, 0.4574], ["Ga", 0.6667, 0.6667, 0.4574], ["Ga", 0.8333, 1.0, 0.4574], ["Ga", 0.6667, 0.1667, 0.4574], ["Ga", 0.8333, 0.5, 0.4574], ["Ga", 0.0, 0.8333, 0.4574], ["Ga", 1.0, 0.3333, 0.4574], ["N", 0.0, 0.5, 0.443], ["N", 0.1667, 0.8333, 0.443], ["N", 0.0, 0.0, 0.443], ["N", 0.1667, 0.3333, 0.443], ["N", 0.3333, 0.6667, 0.443], ["N", 0.3333, 0.1667, 0.443], ["N", 0.5, 0.5, 0.443], ["N", 0.6667, 0.8333, 0.443], ["N", 0.5, 0.0, 0.443], ["N", 0.6667, 0.3333, 0.443], ["N", 0.8333, 0.6667, 0.443], ["N", 0.8333, 0.1667, 0.443], ["Ga", 0.0, 0.5, 0.3988], ["Ga", 0.1667, 0.8333, 0.3988], ["Ga", 0.0, 0.0, 0.3988], ["Ga", 0.1667, 0.3333, 0.3988], ["Ga", 0.3333, 0.6667, 0.3988], ["Ga", 0.3333, 0.1667, 0.3988], ["Ga", 0.5, 0.5, 0.3988], ["Ga", 0.6667, 0.8333, 0.3988], ["Ga", 0.5, 0.0, 0.3988], ["Ga", 0.6667, 0.3333, 0.3988], ["Ga", 0.8333, 0.6667, 0.3988], ["Ga", 0.8333, 0.1667, 0.3988], ["N", 0.1667, 0.6667, 0.3844], ["N", 0.3333, 1.0, 0.3844], ["N", 0.1667, 0.1667, 0.3844], ["N", 0.3333, 0.5, 0.3844], ["N", 0.5, 0.8333, 0.3844], ["N", 0.5, 0.3333, 0.3844], ["N", 0.6667, 0.6667, 0.3844], ["N", 0.8333, 1.0, 0.3844], ["N", 0.6667, 0.1667, 0.3844], ["N", 0.8333, 0.5, 0.3844], ["N", 0.0, 0.8333, 0.3844], ["N", 1.0, 0.3333, 0.3844], ["H", 0.3333, 1.0, 0.3613], ["H", 0.1667, 0.1667, 0.3613], ["H", 0.3333, 0.5, 0.3613], ["H", 0.5, 0.8333, 0.3613], ["H", 0.6667, 0.6667, 0.3613], ["H", 0.6667, 0.1667, 0.3613], ["H", 0.8333, 0.5, 0.3613], ["H", 0.0, 0.8333, 0.3613], ["H", 1.0, 0.3333, 0.3613], ["Ga", 0.9952, 0.4953, 0.0026], ["Ga", 0.1654, 0.8338, 0.9999], ["Ga", 0.9964, 0.001, 0.9989], ["Ga", 0.1621, 0.3296, 0.0005], ["Ga", 0.3311, 0.6648, 0.9992], ["Ga", 0.3302, 0.1665, 0.0007], ["Ga", 0.4931, 0.4973, 0.0005], ["Ga", 0.6613, 0.8321, 0.9987], ["Ga", 0.4993, 0.0003, 1.0], ["Ga", 0.6678, 0.3339, 0.9999], ["Ga", 0.8303, 0.6658, 0.0002], ["Ga", 0.829, 0.1661, 0.9987], ["N", 0.1653, 0.6668, 0.0141], ["N", 0.3316, 0.9992, 0.0142], ["N", 0.1633, 0.1636, 0.015], ["N", 0.3284, 0.4981, 0.0145], ["N", 0.4962, 0.8319, 0.0139], ["N", 0.4991, 0.3333, 0.0142], ["N", 0.6612, 0.6655, 0.014], ["N", 0.8275, 0.9984, 0.0138], ["N", 0.6646, 0.1667, 0.0144], ["N", 0.8317, 0.5015, 0.0155], ["N", 0.9988, 0.8338, 0.0134], ["N", 0.996, 0.3285, 0.0151], ["Ga", 0.1671, 0.6672, 0.0584], ["Ga", 0.3333, 1.0, 0.0584], ["Ga", 0.1659, 0.1659, 0.0586], ["Ga", 0.3326, 0.4998, 0.0585], ["Ga", 0.4999, 0.8332, 0.0582], ["Ga", 0.5003, 0.3335, 0.0584], ["Ga", 0.6659, 0.6669, 0.0582], ["Ga", 0.8324, 0.9999, 0.0579], ["Ga", 0.6669, 0.1668, 0.0583], ["Ga", 0.8328, 0.5004, 0.059], ["Ga", 1.0, 0.8338, 0.058], ["Ga", 0.9992, 0.3318, 0.0588], ["N", 0.0, 0.5, 0.0731], ["N", 0.1667, 0.8333, 0.0731], ["N", 0.0, 0.0, 0.0731], ["N", 0.1667, 0.3333, 0.0731], ["N", 0.3333, 0.6667, 0.0731], ["N", 0.3333, 0.1667, 0.0731], ["N", 0.5, 0.5, 0.0731], ["N", 0.6667, 0.8333, 0.0731], ["N", 0.5, 0.0, 0.0731], ["N", 0.6667, 0.3333, 0.0731], ["N", 0.8333, 0.6667, 0.0731], ["N", 0.8333, 0.1667, 0.0731], ["Ga", 0.0, 0.5, 0.1172], ["Ga", 0.1667, 0.8333, 0.1172], ["Ga", 0.0, 0.0, 0.1172], ["Ga", 0.1667, 0.3333, 0.1172], ["Ga", 0.3333, 0.6667, 0.1172], ["Ga", 0.3333, 0.1667, 0.1172], ["Ga", 0.5, 0.5, 0.1172], ["Ga", 0.6667, 0.8333, 0.1172], ["Ga", 0.5, 0.0, 0.1172], ["Ga", 0.6667, 0.3333, 0.1172], ["Ga", 0.8333, 0.6667, 0.1172], ["Ga", 0.8333, 0.1667, 0.1172], ["N", 0.1667, 0.6667, 0.1317], ["N", 0.3333, 1.0, 0.1317], ["N", 0.1667, 0.1667, 0.1317], ["N", 0.3333, 0.5, 0.1317], ["N", 0.5, 0.8333, 0.1317], ["N", 0.5, 0.3333, 0.1317], ["N", 0.6667, 0.6667, 0.1317], ["N", 0.8333, 1.0, 0.1317], ["N", 0.6667, 0.1667, 0.1317], ["N", 0.8333, 0.5, 0.1317], ["N", 0.0, 0.8333, 0.1317], ["N", 1.0, 0.3333, 0.1317], ["Ga", 0.1667, 0.6667, 0.1759], ["Ga", 0.3333, 1.0, 0.1759], ["Ga", 0.1667, 0.1667, 0.1759], ["Ga", 0.3333, 0.5, 0.1759], ["Ga", 0.5, 0.8333, 0.1759], ["Ga", 0.5, 0.3333, 0.1759], ["Ga", 0.6667, 0.6667, 0.1759], ["Ga", 0.8333, 1.0, 0.1759], ["Ga", 0.6667, 0.1667, 0.1759], ["Ga", 0.8333, 0.5, 0.1759], ["Ga", 0.0, 0.8333, 0.1759], ["Ga", 1.0, 0.3333, 0.1759], ["N", 0.0, 0.5, 0.1903], ["N", 0.1667, 0.8333, 0.1903], ["N", 0.0, 0.0, 0.1903], ["N", 0.1667, 0.3333, 0.1903], ["N", 0.3333, 0.6667, 0.1903], ["N", 0.3333, 0.1667, 0.1903], ["N", 0.5, 0.5, 0.1903], ["N", 0.6667, 0.8333, 0.1903], ["N", 0.5, 0.0, 0.1903], ["N", 0.6667, 0.3333, 0.1903], ["N", 0.8333, 0.6667, 0.1903], ["N", 0.8333, 0.1667, 0.1903], ["Ga", 0.0, 0.5, 0.2345], ["Ga", 0.1667, 0.8333, 0.2345], ["Ga", 0.0, 0.0, 0.2345], ["Ga", 0.1667, 0.3333, 0.2345], ["Ga", 0.3333, 0.6667, 0.2345], ["Ga", 0.3333, 0.1667, 0.2345], ["Ga", 0.5, 0.5, 0.2345], ["Ga", 0.6667, 0.8333, 0.2345], ["Ga", 0.5, 0.0, 0.2345], ["Ga", 0.6667, 0.3333, 0.2345], ["Ga", 0.8333, 0.6667, 0.2345], ["Ga", 0.8333, 0.1667, 0.2345], ["N", 0.1667, 0.6667, 0.2489], ["N", 0.3333, 1.0, 0.2489], ["N", 0.1667, 0.1667, 0.2489], ["N", 0.3333, 0.5, 0.2489], ["N", 0.5, 0.8333, 0.2489], ["N", 0.5, 0.3333, 0.2489], ["N", 0.6667, 0.6667, 0.2489], ["N", 0.8333, 1.0, 0.2489], ["N", 0.6667, 0.1667, 0.2489], ["N", 0.8333, 0.5, 0.2489], ["N", 0.0, 0.8333, 0.2489], ["N", 1.0, 0.3333, 0.2489], ["H", 0.3333, 1.0, 0.2719], ["H", 0.1667, 0.1667, 0.2719], ["H", 0.3333, 0.5, 0.2719], ["H", 0.5, 0.8333, 0.2719], ["H", 0.6667, 0.6667, 0.2719], ["H", 0.6667, 0.1667, 0.2719], ["H", 0.8333, 0.5, 0.2719], ["H", 0.0, 0.8333, 0.2719], ["H", 1.0, 0.3333, 0.2719], ["O", 0.7794, 0.8713, 0.8399], ["Zr", 0.7561, 0.704, 0.8139], ["Sc", 0.3437, 0.4904, 0.6999], ["O", 0.3355, 0.4755, 0.9056], ["Sc", 0.1848, 0.0079, 0.7004], ["O", 0.0184, 0.3626, 0.909], ["O", 0.6925, 0.3595, 0.959], ["O", 0.2006, 0.5099, 0.7232], ["O", 0.9428, 0.2933, 0.7343], ["O", 0.0038, 0.8626, 0.7283], ["O", 0.4128, 0.2589, 0.9009], ["O", 0.0449, 0.7818, 0.7942], ["O", 0.6667, 0.1947, 0.7303], ["O", 0.6555, 0.6504, 0.9113], ["O", 0.17, 0.8343, 0.6774], ["Zr", 0.1736, 0.469, 0.8776], ["O", 0.5077, 0.5097, 0.6731], ["O", 0.854, 0.0077, 0.7258], ["Sc", 0.6469, 0.4944, 0.9387], ["O", 0.3626, 0.4192, 0.7763], ["O", 0.3503, 0.0898, 0.7299], ["O", 0.9635, 0.5921, 0.9114], ["O", 0.2302, 0.3505, 0.8456], ["Sc", 0.3056, 0.308, 0.9331], ["Sc", 0.5048, 0.1402, 0.6995], ["O", 0.4904, 0.6739, 0.7289], ["O", 0.7283, 0.1924, 0.7926], ["Zr", 0.3402, 0.2338, 0.7573], ["Sc", 0.1978, 0.9594, 0.8167], ["Sc", 0.0376, 0.6417, 0.8247], ["O", 0.7187, 0.549, 0.7801], ["O", 0.3885, 0.1408, 0.8436], ["Sc", 0.7156, 0.3571, 0.7674], ["O", 0.6767, 0.8411, 0.6747], ["O", 0.3352, 0.636, 0.8487], ["Zr", 0.9271, 0.9987, 0.8719], ["O", 0.8262, 0.0108, 0.9092], ["Sc", 0.7724, 0.109, 0.7525], ["O", 0.4735, 0.4831, 0.9576], ["Sc", 0.8714, 0.3224, 0.8261], ["O", 0.1851, 0.8334, 0.9565], ["Sc", 0.268, 0.2085, 0.8667], ["O", 0.9702, 0.9997, 0.9581], ["O", 0.6439, 0.827, 0.956], ["Zr", 0.3828, 0.8282, 0.8659], ["Sc", 0.1695, 0.6652, 0.7016], ["O", 0.6796, 0.2759, 0.8437], ["Sc", 0.318, 0.5193, 0.8112], ["O", 0.1568, 0.3029, 0.9596], ["Sc", 0.0888, 0.4802, 0.7605], ["O", 0.8073, 0.6675, 0.959], ["O", 0.663, 0.3307, 0.6765], ["Sc", 0.0702, 0.197, 0.8135], ["O", 0.8427, 0.8184, 0.7785], ["O", 0.1832, 0.3328, 0.6753], ["O", 0.9181, 0.4775, 0.7909], ["O", 0.2409, 0.6627, 0.899], ["Sc", 0.8405, 0.368, 0.9272], ["O", 0.4824, 0.4085, 0.7281], ["O", 0.5541, 0.6443, 0.8036], ["O", 0.8156, 0.6733, 0.6734], ["Zr", 0.8329, 0.839, 0.6989], ["Sc", 0.5254, 0.1329, 0.8131], ["O", 0.0977, 0.0503, 0.8442], ["Sc", 0.9935, 0.004, 0.7589], ["O", 0.998, 0.4857, 0.9615], ["O", 0.8966, 0.1519, 0.8417], ["O", 0.5168, 0.9947, 0.6749], ["O", 0.3642, 0.8361, 0.7245], ["Sc", 0.9895, 0.1806, 0.9335], ["O", 0.7324, 0.6715, 0.728], ["Zr", 0.5622, 0.2194, 0.8816], ["O", 0.9002, 0.0848, 0.785], ["Sc", 0.6483, 0.0086, 0.9285], ["O", 0.6929, 0.1828, 0.906], ["O", 0.15, 0.1588, 0.7292], ["O", 0.0081, 0.0058, 0.6758], ["O", 0.5137, 0.2587, 0.7806], ["Zr", 0.4726, 0.6594, 0.9255], ["Sc", 0.8221, 0.8357, 0.9346], ["Zr", 0.1346, 0.646, 0.9368], ["O", 0.9227, 0.8391, 0.8944], ["O", 0.0015, 0.51, 0.6768], ["Sc", 0.0189, 0.1985, 0.702], ["O", 0.4105, 0.0016, 0.8958], ["Sc", 0.3461, 0.0145, 0.9372], ["O", 0.4992, 0.0055, 0.9581], ["Zr", 0.3942, 0.8353, 0.7681], ["O", 0.3245, 0.656, 0.9571], ["O", 0.1025, 0.3749, 0.7974], ["Zr", 0.5516, 0.5789, 0.7587], ["Zr", 0.9138, 0.677, 0.7545], ["O", 0.2719, 0.6449, 0.7852], ["O", 0.54, 0.9633, 0.8371], ["O", 0.6023, 0.9275, 0.7737], ["Sc", 0.8367, 0.6289, 0.8871], ["O", 0.1727, 0.1076, 0.7872], ["O", 0.7987, 0.4763, 0.7294], ["Sc", 0.5015, 0.8209, 0.6968], ["O", 0.8216, 0.1715, 0.9566], ["O", 0.3425, 0.6627, 0.6747], ["Sc", 0.8429, 0.3473, 0.7012], ["O", 0.5229, 0.8302, 0.9013], ["O", 0.0273, 0.4795, 0.8497], ["Sc", 0.7201, 0.9931, 0.8155], ["O", 0.3298, 0.1637, 0.9589], ["O", 0.0715, 0.6466, 0.7407], ["O", 0.6996, 0.4234, 0.9002], ["O", 0.3556, 0.9679, 0.7912], ["O", 0.1222, 0.1699, 0.9002], ["O", 0.8648, 0.2008, 0.6758], ["Sc", 0.6595, 0.5029, 0.6977], ["O", 0.3461, 0.1436, 0.6737], ["O", 0.2055, 0.813, 0.8448], ["O", 0.8582, 0.635, 0.8425]]}, "definitions": "The barrier for holes is the channel's valence edge less the insulator's, and that for electrons is the insulator's conduction edge less the channel's. By our own rule, the glass's valence edge passes over one filled level for every 20 anions, which in oxides usually puts it 0.2 to 0.7 eV under the highest, and with nitrogen can put it further. Its conduction edge passes over up to as many empty levels that are spread over fewer than ten atoms.", "run_times": ["r²SCAN and HSE06 on the channel's crystal (4 atoms): 11 s on 16 vCPUs (Intel Xeon).", "melt, quench and vibrations of the glass with PET-MAD, 6 runs (106 atoms): 1,448 to 1,593 s each on 4 vCPUs (AMD EPYC, Intel Xeon).", "r²SCAN relaxation of the glass in the DFT code, 6 runs (106 atoms): 140 to 406 s each on 16 vCPUs (AMD EPYC, Intel Xeon).", "levels of the glass in the DFT code, once with HSE06 and twice with dielectric-dependent PBE0, 6 runs (106 atoms): 230 to 471 s each on 16 vCPUs (AMD EPYC, Intel Xeon).", "melt and quench of the insulator on the channel with PET-MAD, 10 runs (283 atoms): 619 to 1,428 s each on 16 vCPUs (AMD EPYC, Intel Xeon).", "r²SCAN relaxation of the stack in the DFT code, 10 runs (373 atoms): 286 to 823 s each on 16 vCPUs (AMD EPYC, Intel Xeon)."]}